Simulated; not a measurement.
{"formula": "V2Ru5Rh", "space_group": "I4/mmm", "property": "Mössbauer parameters", "of": {"nucleus": "99Ru"}, "method": {"name": "r²SCAN", "program": "dft", "known_error": "In our tests its isomer shifts missed 11 measured ones by 0.06 mm/s on average, of a range of 1.9."}, "notes": ["The parameters are for atoms at rest. Velocities are for the γ ray of 89.4 keV. The coupling is eQVzz, for the excited level's tabulated quadrupole moment Q of +231 mb (Stone, IAEA, INDC(NDS)-0833, 2021). A site's number counts its element's sites in the structure's order.", "The isomer shift is against Ru metal, from the density at the nucleus by a straight line that is fitted to the measured shifts of 11 sites. Four of those are complex ions, which we calculated in salts of our own choice. We haven't compared this nucleus's calculated couplings with measured ones."], "values": {"sites": {"Ru1": {"isomer_shift_mm_per_s": 0.11, "quadrupole_coupling_mm_per_s": -0.02, "Vzz_1e21_V_per_m2": -0.23, "asymmetry": 0, "Vzz_axis": "along c"}, "Ru2": {"isomer_shift_mm_per_s": 0.08, "quadrupole_coupling_mm_per_s": -0.08, "Vzz_1e21_V_per_m2": -1.01, "asymmetry": 0.06, "Vzz_axis": "towards a neighbouring Ru"}}, "mean_isomer_shift_mm_per_s": 0.09}, "structure": {"cell": {"a": 5.333, "c": 7.561}, "sites": [["V", "4c", 0, 0.5, 0], ["Ru", "2a", 0, 0, 0], ["Ru", "8f", 0.25, 0.25, 0.25], ["Rh", "2b", 0, 0, 0.5]], "relaxed_in": "r²SCAN", "starting_structure": "a calculated one from the Alexandria database"}, "ground_state": {"method": "r²SCAN", "program": "dft", "energy_above_hull_meV_per_atom": 85, "magnetic_order": "none"}, "notes_on_the_results": {"notes": ["By Löwdin's projections, Ru1's d orbitals hold 7.26 electrons, and dxy + dx²−y² − (dxz + dyz)/2 − dz² is +0.11, with z along the axis of Vzz; Ru2's d orbitals hold 7.26 electrons, and dxy + dx²−y² − (dxz + dyz)/2 − dz² is 0.00, with z along the axis of Vzz. These counts move charge from anions to cations, so they compare only between sites with like neighbours, and to about 0.03 electron. A positive imbalance makes Vzz more positive, but uneven p orbitals, which aren't counted, often outweigh it."]}, "run_times": {"this_property": ["r²SCAN single point with electric field gradients (8 atoms, 3,888 k-points): 22 s on 16 vCPUs (Intel Xeon).", "r²SCAN single point with electric field gradients (8 atoms, 12×12×12 k-mesh): 14 s on 4 vCPUs (AMD EPYC).", "r²SCAN single point (8 atoms, 800 k-points): 9 s on 4 vCPUs (AMD EPYC).", "Together these used 7.4 vCPU-minutes."]}}